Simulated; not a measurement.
{"material": "amorphous Sc₂O₃ on monolayer MoSe₂", "family": "amorphous insulators on monolayer channels", "design": {"channel": "MoSe2", "host": "Sc", "guest": null, "share": 0.5, "nitrogen": 0}, "what": "one periodic stack of amorphous Sc₂O₃ and monolayer MoSe₂, with two interfaces", "formula": "Mo12Sc50H8O79Se24", "method": "A stack is periodic, with one perfect trigonal prismatic sheet of 12 formula units between the two faces of a film of the insulator. The film was melted and quenched alone by the learned potential PET-MAD, with every mass set to 25 u, and four hydrogens on each face, which extra anions balance (two H₂O in an oxide). Restraints kept it within 21 Å, the anions apart, and each hydrogen on an anion near its face. That potential, with D3's dispersion, laid the sheet on the film and set the stack's height. Then r²SCAN+rVV10 relaxed its atoms for up to about eight steps at Γ, and r²SCAN at one other k-point lined up the sheet and the film's middle by the potentials at their atoms. The insulator's edges are medians over 6 cells of the glass alone, which PET-MAD quenched and r²SCAN relaxed. They are from PBE0 with 1/ε∞ of exact exchange, in one snapshot of PET-MAD's zero-point and 300 K vibrations. The sheet is cut from the 2H crystal, as r²SCAN+rVV10 relaxes that. Its edges are the free sheet's in HSE06, each moved as spin–orbit coupling moves r²SCAN's. The code is our DFT code, but for the crystal, the spin–orbit shifts and the glass's ε∞, which are VASP's.", "check_against_measurements": {"summary": "This method failed its check, against 20 barriers for holes by photoemission on MoS₂ and WS₂ of one or more layers. A change of insulator was 1.31 eV off (root mean square), where 0.5 was allowed and predicting no change gives 1.28. The values were 1.0 eV off, and the worst, one each of TiO₂ and ZnO, 2.5 eV. Three changes of channel on silica were 0.95 eV off, against 0.57. Six conduction edges by internal photoemission were from 0.4 eV too low to 1.4 eV too high. These figures are from before hydrogen was tethered to the anions in the melt. The channel's gap, which the barrier for electrons subtracts, is unchecked, as are the density, the permittivity and the bonds.", "properties": {}}, "caveats": ["The barriers rest on the dipoles of the film's faces, which the potential and the assumed amount of hydrogen set, and the standard errors leave that out. The potential feels no long-range field, and nothing keeps a film unpolarised. So a stack's barriers are for the film's middle, between faces whose own can differ by 2 eV. An insulator that is grown on a sheet may meet it quite differently, and its screening of the sheet's gap isn't included.", "A stack has a gap if r²SCAN gives it over 0.3 eV at its one k-point. The others are averaged in, and the mean is unsound if they are the majority.", "By our own rule, a cell is partly crystallised if its cations' strongest Bragg peak is over half a perfect crystal's. Glassy ones have 0.15 to 0.4 of it, and some lie between.", "The hybrid's gaps of these glasses can miss those of real films by about 2 eV either way. Silica's is 9.9 eV against a measured 8.9 (Afanas'ev and Stesmans, 2000).", "The quick quench leaves defects in some films, such as molecules of water, or silicon with under four anions."], "this_stack": {"electron_barrier_ev": 2.441, "hole_barrier_ev": 1.537, "r2scan_gap_at_one_k_point_ev": 1.971}, "mean_of_all_stacks": {"electron_barrier_ev": 2.256, "hole_barrier_ev": 1.722, "percent_with_a_gap": 100.0}, "partly_crystallised": false, "strongest_bragg_peak_of_the_cations": 0.296, "closest_pair_across_without_hydrogen": {"atoms": "Se–O", "angstrom": 2.87}, "hydrogens_on_no_anion": 0, "quench_ps": 14.7, "structure_from_learned_potential": {"lattice_angstrom": [[11.46, 0.0, 0.0], [-5.73, 9.924, 0.0], [0.0, 0.0, 21.952]], "sites_fractional": [["Mo", 0.1469, 0.6736, 0.0611], ["Se", 0.8141, 0.3365, 0.9854], ["Se", 0.812, 0.336, 0.1368], ["Mo", 0.3117, 0.0019, 0.0597], ["Se", 0.9795, 0.6701, 0.9853], ["Se", 0.9793, 0.6702, 0.1367], ["Mo", 0.1455, 0.1678, 0.0614], ["Se", 0.8127, 0.8364, 0.9854], ["Se", 0.8119, 0.8339, 0.1368], ["Mo", 0.3146, 0.5036, 0.0607], ["Se", 0.9758, 0.1658, 0.988], ["Se", 0.9797, 0.1692, 0.1376], ["Mo", 0.4779, 0.8353, 0.0605], ["Se", 0.1458, 0.5057, 0.9878], ["Se", 0.1482, 0.5058, 0.1347], ["Mo", 0.4805, 0.3364, 0.0597], ["Se", 0.1447, 0.0021, 0.9848], ["Se", 0.1464, 0.0024, 0.1365], ["Mo", 0.6462, 0.6693, 0.0605], ["Se", 0.3127, 0.3348, 0.986], ["Se", 0.3142, 0.3364, 0.136], ["Mo", 0.8114, 0.0004, 0.0621], ["Se", 0.4791, 0.6696, 0.985], ["Se", 0.4798, 0.6694, 0.1362], ["Mo", 0.6465, 0.1692, 0.0604], ["Se", 0.3127, 0.8364, 0.9843], ["Se", 0.3134, 0.8384, 0.1363], ["Mo", 0.8138, 0.5032, 0.0612], ["Se", 0.4806, 0.169, 0.9843], ["Se", 0.4775, 0.1697, 0.1337], ["Mo", 0.9793, 0.8361, 0.061], ["Se", 0.6485, 0.5032, 0.9853], ["Se", 0.6451, 0.502, 0.1356], ["Mo", 0.9784, 0.3354, 0.0619], ["Se", 0.6463, 0.0022, 0.9856], ["Se", 0.6442, 0.9999, 0.1356], ["Sc", 0.1547, 0.0198, 0.4753], ["Sc", 0.1395, 0.558, 0.7768], ["Sc", 0.3241, 0.6014, 0.2984], ["Sc", 0.8165, 0.082, 0.5599], ["O", 0.1288, 0.0121, 0.6773], ["O", 0.8021, 0.2057, 0.845], ["O", 0.3616, 0.9307, 0.3637], ["Sc", 0.9797, 0.3401, 0.6575], ["O", 0.8424, 0.3008, 0.3153], ["Sc", 0.4326, 0.0962, 0.4183], ["O", 0.8703, 0.825, 0.7181], ["Sc", 0.9985, 0.2331, 0.2961], ["Sc", 0.4497, 0.6878, 0.8055], ["O", 0.999, 0.3503, 0.7611], ["Sc", 0.6811, 0.4237, 0.4506], ["O", 0.8324, 0.3709, 0.4353], ["Sc", 0.6211, 0.6211, 0.3922], ["O", 0.7989, 0.6639, 0.8194], ["Sc", 0.9701, 0.7102, 0.7538], ["O", 0.8265, 0.0832, 0.4661], ["O", 0.659, 0.9744, 0.3697], ["Sc", 0.1463, 0.1645, 0.609], ["O", 0.825, 0.3784, 0.6871], ["O", 0.4791, 0.0095, 0.8407], ["O", 0.9468, 0.6676, 0.6625], ["O", 0.3441, 0.1675, 0.6087], ["O", 0.314, 0.7275, 0.5997], ["O", 0.2762, 0.3648, 0.4308], ["O", 0.7445, 0.2219, 0.5605], ["Sc", 0.9298, 0.69, 0.4893], ["Sc", 0.3858, 0.3623, 0.4991], ["O", 0.1162, 0.7388, 0.4602], ["O", 0.8228, 0.5093, 0.5298], ["O", 0.0071, 0.8719, 0.5239], ["O", 0.6482, 0.3651, 0.8127], ["O", 0.2911, 0.4903, 0.7898], ["O", 0.1893, 0.1867, 0.5179], ["Sc", 0.8882, 0.0252, 0.6911], ["O", 0.6643, 0.7819, 0.4498], ["Sc", 0.3001, 0.9998, 0.649], ["O", 0.0697, 0.8598, 0.336], ["O", 0.4606, 0.2937, 0.275], ["Sc", 0.1283, 0.6641, 0.6438], ["O", 0.691, 0.8889, 0.681], ["O", 0.5838, 0.5268, 0.4842], ["O", 0.7582, 0.7624, 0.3382], ["Sc", 0.3307, 0.8652, 0.7853], ["O", 0.9573, 0.5497, 0.7964], ["Sc", 0.196, 0.0693, 0.7698], ["O", 0.0984, 0.8825, 0.8118], ["O", 0.8184, 0.1433, 0.655], ["Sc", 0.7912, 0.4962, 0.6243], ["O", 0.0933, 0.449, 0.4654], ["Sc", 0.8112, 0.3498, 0.7828], ["Sc", 0.1072, 0.0526, 0.3377], ["O", 0.5753, 0.0752, 0.4711], ["O", 0.6204, 0.842, 0.8438], ["O", 0.9879, 0.2583, 0.3835], ["Sc", 0.3662, 0.3338, 0.3493], ["O", 0.5961, 0.6675, 0.758], ["Sc", 0.2909, 0.5564, 0.4427], ["O", 0.0192, 0.0334, 0.4201], ["O", 0.0061, 0.6069, 0.3368], ["O", 0.4316, 0.5513, 0.353], ["O", 0.1882, 0.2468, 0.3041], ["O", 0.9403, 0.0069, 0.6034], ["O", 0.6065, 0.3102, 0.6154], ["O", 0.778, 0.5197, 0.2689], ["Sc", 0.9759, 0.8463, 0.616], ["Sc", 0.6834, 0.7074, 0.6717], ["Sc", 0.974, 0.2121, 0.8209], ["O", 0.5108, 0.6624, 0.6247], ["O", 0.816, 0.6264, 0.4167], ["Sc", 0.5967, 0.4926, 0.7777], ["O", 0.1629, 0.7339, 0.7308], ["Sc", 0.1748, 0.7679, 0.3706], ["Sc", 0.6732, 0.1905, 0.6599], ["O", 0.0018, 0.2615, 0.5536], ["Sc", 0.2312, 0.3662, 0.7185], ["O", 0.1205, 0.4464, 0.2738], ["O", 0.408, 0.3405, 0.7426], ["O", 0.3802, 0.5364, 0.5224], ["O", 0.1263, 0.3181, 0.8833], ["Sc", 0.4902, 0.1734, 0.8053], ["O", 0.1814, 0.5101, 0.6805], ["O", 0.3861, 0.7625, 0.4704], ["Sc", 0.8857, 0.6866, 0.3291], ["O", 0.5831, 0.1247, 0.2533], ["Sc", 0.2982, 0.3329, 0.8441], ["O", 0.2839, 0.1355, 0.393], ["Sc", 0.3186, 0.5527, 0.6038], ["O", 0.7674, 0.7043, 0.5884], ["Sc", 0.6507, 0.3165, 0.3002], ["Sc", 0.76, 0.8216, 0.7987], ["O", 0.6514, 0.5112, 0.6863], ["Sc", 0.5135, 0.9595, 0.3111], ["O", 0.1451, 0.2097, 0.7849], ["Sc", 0.7608, 0.1812, 0.3983], ["Sc", 0.0586, 0.2349, 0.4642], ["O", 0.2246, 0.6136, 0.3692], ["O", 0.628, 0.8917, 0.5549], ["O", 0.4549, 0.8256, 0.739], ["Sc", 0.533, 0.1545, 0.5458], ["O", 0.3233, 0.0021, 0.5001], ["O", 0.8521, 0.0255, 0.7862], ["O", 0.4216, 0.7833, 0.2715], ["O", 0.6398, 0.1583, 0.7495], ["O", 0.0038, 0.4938, 0.5978], ["O", 0.9291, 0.0379, 0.3077], ["O", 0.5842, 0.4222, 0.3709], ["O", 0.1648, 0.8371, 0.6005], ["Sc", 0.0024, 0.4493, 0.3747], ["O", 0.5947, 0.185, 0.3663], ["O", 0.3131, 0.375, 0.63], ["Sc", 0.5828, 0.9066, 0.4647], ["O", 0.4913, 0.021, 0.6237], ["Sc", 0.9194, 0.3854, 0.5215], ["O", 0.0672, 0.2234, 0.6753], ["Sc", 0.655, 0.0275, 0.811], ["Sc", 0.6112, 0.6899, 0.5352], ["O", 0.4892, 0.5044, 0.8573], ["O", 0.3497, 0.0429, 0.7399], ["Sc", 0.4673, 0.3435, 0.6551], ["Sc", 0.2723, 0.8142, 0.521], ["O", 0.3257, 0.1726, 0.8424], ["O", 0.503, 0.2693, 0.4844], ["O", 0.281, 0.6986, 0.8325], ["Sc", 0.5198, 0.8524, 0.6414], ["Sc", 0.8178, 0.9378, 0.3838], ["H", 0.8512, 0.5171, 0.2485], ["H", 0.071, 0.4839, 0.2544], ["H", 0.4096, 0.236, 0.2418], ["H", 0.6144, 0.1195, 0.2133], ["H", 0.0944, 0.8793, 0.8557], ["H", 0.8207, 0.6233, 0.8526], ["H", 0.5411, 0.5161, 0.8938], ["H", 0.1284, 0.3848, 0.9109]]}, "structure_after_r2scan": {"lattice_angstrom": [[11.46, 0.0, 0.0], [-5.73, 9.924, 0.0], [0.0, 0.0, 21.952]], "sites_fractional": [["Mo", 0.1476, 0.6862, 0.0605], ["Se", 0.8139, 0.3493, 0.9854], ["Se", 0.8127, 0.3488, 0.1376], ["Mo", 0.3136, 0.0161, 0.06], ["Se", 0.9794, 0.6836, 0.9852], ["Se", 0.9808, 0.6833, 0.1373], ["Mo", 0.1458, 0.182, 0.0619], ["Se", 0.8131, 0.8496, 0.9854], ["Se", 0.8119, 0.8466, 0.138], ["Mo", 0.3144, 0.5161, 0.0604], ["Se", 0.9755, 0.1784, 0.9878], ["Se", 0.9792, 0.1825, 0.1384], ["Mo", 0.4785, 0.8484, 0.0607], ["Se", 0.1457, 0.5178, 0.9865], ["Se", 0.1485, 0.5194, 0.1352], ["Mo", 0.4811, 0.3488, 0.0609], ["Se", 0.1451, 0.0157, 0.9853], ["Se", 0.1475, 0.0157, 0.1371], ["Mo", 0.6464, 0.6824, 0.0608], ["Se", 0.3142, 0.3469, 0.9864], ["Se", 0.3145, 0.35, 0.1369], ["Mo", 0.8113, 0.0132, 0.0627], ["Se", 0.4798, 0.6829, 0.9846], ["Se", 0.4797, 0.6819, 0.1365], ["Mo", 0.6473, 0.1822, 0.0611], ["Se", 0.3139, 0.8506, 0.9838], ["Se", 0.3136, 0.851, 0.1367], ["Mo", 0.8144, 0.5159, 0.0617], ["Se", 0.482, 0.1827, 0.9845], ["Se", 0.4798, 0.1818, 0.1357], ["Mo", 0.9791, 0.8491, 0.0616], ["Se", 0.6489, 0.5161, 0.9861], ["Se", 0.6463, 0.5158, 0.137], ["Mo", 0.9789, 0.3488, 0.0618], ["Se", 0.6469, 0.0152, 0.9855], ["Se", 0.6444, 0.0136, 0.137], ["Sc", 0.1504, 0.0155, 0.4737], ["Sc", 0.1417, 0.5563, 0.7761], ["Sc", 0.3144, 0.5883, 0.298], ["Sc", 0.8159, 0.0771, 0.5594], ["O", 0.1299, 0.0083, 0.6784], ["O", 0.8064, 0.2051, 0.8463], ["O", 0.3656, 0.9323, 0.3597], ["Sc", 0.9795, 0.3349, 0.6554], ["O", 0.8334, 0.2801, 0.3104], ["Sc", 0.4307, 0.0928, 0.4181], ["O", 0.8701, 0.8222, 0.7176], ["Sc", 0.9912, 0.231, 0.2955], ["Sc", 0.4527, 0.6854, 0.8051], ["O", 0.0026, 0.3469, 0.7613], ["Sc", 0.6734, 0.4077, 0.4437], ["O", 0.8421, 0.3743, 0.4344], ["Sc", 0.6199, 0.6184, 0.3916], ["O", 0.7997, 0.6581, 0.8181], ["Sc", 0.9719, 0.7089, 0.7525], ["O", 0.8219, 0.0804, 0.4647], ["O", 0.6537, 0.9734, 0.3681], ["Sc", 0.1497, 0.1595, 0.6098], ["O", 0.826, 0.3731, 0.6867], ["O", 0.4825, 0.0068, 0.8417], ["O", 0.9472, 0.6643, 0.6618], ["O", 0.3448, 0.1623, 0.6089], ["O", 0.3129, 0.7226, 0.5982], ["O", 0.2738, 0.3586, 0.4325], ["O", 0.7426, 0.2167, 0.5601], ["Sc", 0.923, 0.6779, 0.4854], ["Sc", 0.3855, 0.3586, 0.5012], ["O", 0.1096, 0.7234, 0.4569], ["O", 0.8178, 0.5008, 0.5281], ["O", 0.004, 0.8609, 0.5203], ["O", 0.651, 0.3626, 0.8119], ["O", 0.293, 0.489, 0.7886], ["O", 0.1872, 0.1811, 0.5184], ["Sc", 0.8896, 0.0206, 0.6906], ["O", 0.6643, 0.7803, 0.449], ["Sc", 0.2997, 0.9942, 0.65], ["O", 0.0674, 0.8573, 0.3377], ["O", 0.4446, 0.2782, 0.2753], ["Sc", 0.1283, 0.6601, 0.6431], ["O", 0.6922, 0.8857, 0.679], ["O", 0.5833, 0.5219, 0.4814], ["O", 0.7587, 0.7604, 0.3374], ["Sc", 0.3347, 0.8626, 0.785], ["O", 0.9598, 0.5476, 0.7947], ["Sc", 0.1968, 0.0659, 0.7703], ["O", 0.0927, 0.8798, 0.8115], ["O", 0.8194, 0.1388, 0.6538], ["Sc", 0.7921, 0.491, 0.623], ["O", 0.099, 0.4481, 0.4661], ["Sc", 0.8143, 0.3468, 0.7822], ["Sc", 0.1027, 0.0509, 0.3372], ["O", 0.5705, 0.0706, 0.471], ["O", 0.6236, 0.8391, 0.8438], ["O", 0.9876, 0.2607, 0.3838], ["Sc", 0.3582, 0.3295, 0.3514], ["O", 0.599, 0.6662, 0.7577], ["Sc", 0.2971, 0.5558, 0.4414], ["O", 0.0159, 0.0332, 0.4194], ["O", 0.0082, 0.6038, 0.3321], ["O", 0.4236, 0.5494, 0.3566], ["O", 0.1839, 0.2466, 0.3047], ["O", 0.9435, 0.003, 0.6024], ["O", 0.6068, 0.3053, 0.6164], ["O", 0.7778, 0.5074, 0.2701], ["Sc", 0.9748, 0.8399, 0.6125], ["Sc", 0.6838, 0.704, 0.6711], ["Sc", 0.9776, 0.2104, 0.8217], ["O", 0.5114, 0.6587, 0.6243], ["O", 0.8101, 0.6136, 0.4119], ["Sc", 0.5996, 0.4909, 0.7774], ["O", 0.1658, 0.7338, 0.7301], ["Sc", 0.1746, 0.7663, 0.3682], ["Sc", 0.6736, 0.1853, 0.6602], ["O", 0.9995, 0.2588, 0.5534], ["Sc", 0.2307, 0.3634, 0.718], ["O", 0.114, 0.4418, 0.2725], ["O", 0.4087, 0.3391, 0.7434], ["O", 0.3844, 0.5364, 0.5219], ["O", 0.1326, 0.3217, 0.8836], ["Sc", 0.4929, 0.17, 0.806], ["O", 0.1802, 0.5065, 0.6793], ["O", 0.3849, 0.7606, 0.469], ["Sc", 0.8851, 0.6841, 0.3268], ["O", 0.5843, 0.1225, 0.259], ["Sc", 0.3022, 0.3322, 0.8425], ["O", 0.2799, 0.131, 0.3922], ["Sc", 0.3199, 0.5497, 0.6031], ["O", 0.7671, 0.6988, 0.5875], ["Sc", 0.6331, 0.3156, 0.3011], ["Sc", 0.7636, 0.8187, 0.7987], ["O", 0.6521, 0.5073, 0.6862], ["Sc", 0.5072, 0.9409, 0.3068], ["O", 0.1471, 0.2073, 0.7849], ["Sc", 0.7625, 0.1821, 0.3967], ["Sc", 0.0609, 0.2354, 0.4641], ["O", 0.2228, 0.6106, 0.3689], ["O", 0.6277, 0.888, 0.5542], ["O", 0.4564, 0.8208, 0.7386], ["Sc", 0.5323, 0.1511, 0.5465], ["O", 0.316, 0.9933, 0.4962], ["O", 0.8538, 0.0238, 0.7859], ["O", 0.4115, 0.7673, 0.2671], ["O", 0.6434, 0.1539, 0.7503], ["O", 0.9993, 0.4906, 0.5975], ["O", 0.925, 0.036, 0.3074], ["O", 0.5729, 0.4236, 0.3665], ["O", 0.1649, 0.8339, 0.5994], ["Sc", 0.0106, 0.4534, 0.3784], ["O", 0.6098, 0.2254, 0.3799], ["O", 0.3149, 0.3713, 0.6294], ["Sc", 0.5817, 0.9047, 0.4645], ["O", 0.4906, 0.0168, 0.624], ["Sc", 0.9181, 0.3814, 0.5211], ["O", 0.0678, 0.219, 0.6749], ["Sc", 0.66, 0.0261, 0.8127], ["Sc", 0.6105, 0.6848, 0.5338], ["O", 0.4912, 0.5049, 0.8567], ["O", 0.3522, 0.0407, 0.7409], ["Sc", 0.4686, 0.3401, 0.6562], ["Sc", 0.2649, 0.806, 0.5189], ["O", 0.3284, 0.1712, 0.8424], ["O", 0.4972, 0.2642, 0.4856], ["O", 0.2828, 0.6962, 0.8325], ["Sc", 0.5197, 0.848, 0.6401], ["Sc", 0.8147, 0.9358, 0.3835], ["H", 0.8552, 0.4953, 0.2648], ["H", 0.0641, 0.4842, 0.2586], ["H", 0.3895, 0.2146, 0.2446], ["H", 0.6799, 0.1535, 0.2535], ["H", 0.0904, 0.87, 0.8553], ["H", 0.8219, 0.6141, 0.8499], ["H", 0.545, 0.5168, 0.8926], ["H", 0.1411, 0.4, 0.9043]]}, "definitions": "The barrier for holes is the channel's valence edge less the insulator's, and that for electrons is the insulator's conduction edge less the channel's. By our own rule, the glass's valence edge passes over one filled level for every 20 anions, which in oxides usually puts it 0.2 to 0.7 eV under the highest, and with nitrogen can put it further. Its conduction edge passes over up to as many empty levels that are spread over fewer than ten atoms.", "run_times": ["r²SCAN and HSE06 on the channel in our DFT code, 2 runs (3 to 12 atoms): 10 to 58 s each on 16 vCPUs (AMD EPYC).", "melt, quench and vibrations of the glass with PET-MAD, 6 runs (105 atoms): 959 to 2,937 s each on 4 vCPUs (AMD EPYC, Intel Xeon).", "r²SCAN relaxation of the glass in our DFT code, 6 runs (105 atoms): 75 to 466 s each on 16 vCPUs (AMD EPYC, Intel Xeon).", "levels of the glass in our DFT code, once with HSE06 and twice with dielectric-dependent PBE0, 6 runs (105 atoms): 253 to 497 s each on 16 vCPUs (AMD EPYC).", "melt and quench of the film with PET-MAD, 16 runs (137 atoms): 1,564 to 3,142 s each on 4 vCPUs (AMD EPYC).", "relaxation of the sheet on the film with PET-MAD and D3, 16 runs (173 atoms): 269 to 439 s each on 4 vCPUs (AMD EPYC, Intel Xeon).", "r²SCAN+rVV10 relaxation of the stack in our DFT code, 16 runs (173 atoms): 77 to 180 s each on 16 vCPUs (AMD EPYC, Intel Xeon)."]}